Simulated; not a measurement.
{"material": "amorphous Ga₃₀As₂₁Se₄₉", "family": "selector and phase-change alloys", "design": {"base": "Se", "second": "As", "second_percent": 21, "third": "Ga", "third_percent": 30, "fourth": null, "fourth_percent": 0}, "nominal_atomic_percent": {"As": 21.0, "Ga": 30.0, "Se": 49.0}, "method": "One cell of this glass, which learned potentials quenched from the melt and DFT then relaxed. One cell's values scatter about the glass's. The melts were cooled under a load, which was chosen to bring six trial glasses near their measured densities. So fast a quench leaves more disorder than a real glass has, and the composition may really crystallise or unmix. VASP then calculated the cells in r²SCAN+rVV10 at one k-point, without spin. A learned potential proposes how the ions follow a strain or a field, and directions in which it slides are pinned. That can leave one cell's modulus a fifth too high. The moduli are Voigt's averages, an upper bound. Neighbours are counted within 0.4 Å of the sum of their covalent radii but not across four-membered rings, and their means are over the atoms. The mean bond length averages each kind of bond's median. The formation energy is from the elements' crystals and molecules, with no correction. The electrons' responses are plain r²SCAN's. The spectrum is of independent electrons on a finer mesh, with the empty bands raised by HSE06's shift. Tauc's line is fitted where α is 100,000 to 400,000 per cm. The index is at 1550 nm, from that spectrum alone. The index leaves out the defects' absorption, below the Tauc gap or under 0.25 eV in r²SCAN. A nearly gapless cell's index can be a fifth from the others'.", "check_against_measurements": {"summary": "Against measurements on chalcogenide films and glasses, this method's mean error, and its root-mean-square error in a change, were: density 3% low and 4% (32 cases, and 1 with no value); Young's modulus 14% low and 20% (32 cases); index 7% high and 11% (18 cases); dielectric constant κ 4% high and 24% (8 cases, and 2 with no value); Tauc gap 22% low and 29% (27 cases). Over amorphous materials of all sorts, they were 1% high and 2% for 50 bond lengths, and 1% high and 13% for 53 coordination numbers. Between like materials the Tauc gap did no better than predicting no change. There were too few cases to judge dielectric constant κ. No formation energy or thermal conductivity was compared.", "properties": {"density": {"bar": "met", "least_change_taken_as_resolved": "10%"}, "Young's modulus": {"bar": "missed, with an error in a change of 20%, against a bar of 13% and 44% for predicting no change", "least_change_taken_as_resolved": "22%"}, "refractive index": {"bar": "missed, with an error in a change of 11%, against a bar of 3.5% and 22% for predicting no change", "least_change_taken_as_resolved": "13%"}, "mean bond length": {"bar": "missed, with an error in a change of 2.7% among films, against a bar of 2% and 22% for predicting no change", "least_change_taken_as_resolved": "4%"}, "mean coordination number": {"bar": "missed, with an error in a change of 13% (15% among films), against a bar of 10% and 69% for predicting no change", "least_change_taken_as_resolved": "17%"}}, "failed": {"Tauc gap, between like materials": "an error in a change of 29%, against a bar of 9% and 24% for predicting no change"}}, "atoms_in_the_cell": {"As": 21, "Ga": 29, "Se": 48}, "density_g_per_cm3": 4.78, "youngs_modulus_gpa": 38.421, "mean_coordination": 3.102, "mean_bond_length_angstrom": 2.452, "formation_energy_ev_per_atom": -0.391, "bulk_modulus_gpa": 26.044, "shear_modulus_gpa": 15.318, "failures": [], "structure_from_the_learned_potential": {"cubic_cell_side_angstrom": 13.658, "positions_angstrom": {"As": [[12.683, 6.42, 5.56], [10.648, 2.382, 13.465], [6.467, 13.62, 8.59], [2.717, 3.57, 10.55], [6.01, 2.645, 12.761], [10.525, 7.326, 6.458], [5.019, 8.604, 8.363], [0.724, 2.762, 11.869], [6.922, 13.059, 11.01], [1.313, 3.066, 0.566], [3.694, 4.941, 1.393], [4.499, 1.866, 10.966], [11.997, 12.26, 5.492], [7.334, 8.392, 7.447], [3.974, 6.614, 3.266], [1.269, 0.627, 0.814], [13.152, 8.723, 4.932], [0.072, 12.931, 10.786], [7.88, 1.637, 11.523], [1.847, 0.55, 12.031], [12.071, 5.361, 3.341]], "Ga": [[0.414, 12.005, 8.479], [7.926, 11.586, 5.39], [5.378, 5.869, 13.476], [5.439, 8.75, 10.826], [3.062, 1.126, 7.416], [12.72, 7.092, 1.732], [13.361, 3.378, 2.461], [2.957, 6.062, 10.073], [8.082, 8.532, 13.039], [9.274, 1.276, 5.912], [9.135, 4.494, 13.278], [10.61, 13.234, 9.276], [2.906, 3.227, 4.378], [6.922, 8.112, 5.028], [0.14, 10.125, 1.712], [8.304, 6.637, 1.846], [13.529, 8.067, 12.046], [9.771, 5.083, 6.905], [10.02, 3.976, 3.209], [5.357, 11.284, 0.013], [12.794, 11.19, 12.287], [12.167, 5.734, 9.389], [9.55, 12.288, 13.065], [3.534, 10.509, 7.632], [9.995, 3.524, 9.303], [1.898, 12.19, 4.666], [3.579, 0.663, 1.717], [11.015, 9.164, 3.769], [4.491, 10.93, 3.533]], "Se": [[1.121, 10.036, 13.129], [0.662, 6.881, 9.944], [9.142, 7.519, 3.9], [11.531, 9.213, 1.404], [7.826, 10.73, 7.604], [8.793, 3.591, 5.245], [4.106, 12.825, 8.572], [7.959, 10.743, 0.434], [11.708, 12.51, 0.285], [8.178, 4.872, 8.632], [8.701, 0.903, 0.081], [9.178, 1.297, 8.404], [4.548, 2.966, 2.495], [1.075, 13.481, 6.612], [11.569, 0.917, 5.445], [6.354, 7.754, 1.0], [9.059, 11.892, 10.683], [6.774, 10.205, 3.774], [3.882, 7.203, 11.998], [5.495, 13.636, 0.444], [11.157, 2.067, 2.175], [3.966, 13.263, 3.948], [4.398, 2.447, 6.053], [2.285, 5.523, 4.542], [9.851, 6.842, 13.641], [12.069, 0.917, 10.54], [13.636, 6.167, 13.448], [11.215, 7.792, 8.666], [5.923, 6.017, 4.525], [2.978, 10.069, 5.282], [8.002, 4.264, 1.903], [11.606, 9.346, 11.402], [1.527, 9.969, 8.757], [7.717, 8.146, 10.794], [0.89, 2.002, 4.008], [3.83, 10.138, 1.448], [5.935, 2.312, 9.099], [4.008, 6.488, 7.953], [10.12, 11.416, 4.174], [0.901, 8.223, 3.024], [1.576, 2.512, 8.771], [11.865, 3.952, 7.716], [11.131, 4.465, 11.194], [11.658, 11.496, 7.988], [7.38, 0.187, 5.053], [0.128, 12.116, 3.054], [6.955, 4.804, 11.944], [4.604, 10.852, 11.45]]}}, "structure_relaxed_by_dft": {"cubic_cell_side_angstrom": 13.69, "positions_angstrom": {"As": [[12.743, 6.386, 5.529], [10.696, 2.394, 13.496], [6.438, 13.587, 8.611], [2.735, 3.556, 10.548], [5.979, 2.62, 12.81], [10.613, 7.304, 6.461], [5.062, 8.638, 8.402], [0.72, 2.799, 11.886], [6.957, 13.034, 11.046], [1.362, 3.05, 0.57], [3.665, 4.986, 1.401], [4.478, 1.824, 10.991], [12.024, 12.293, 5.556], [7.366, 8.403, 7.47], [3.997, 6.644, 3.278], [1.208, 0.593, 0.769], [13.194, 8.731, 4.946], [0.064, 12.989, 10.775], [7.828, 1.658, 11.475], [1.826, 0.582, 12.002], [12.092, 5.39, 3.306]], "Ga": [[0.433, 12.038, 8.485], [7.925, 11.635, 5.44], [5.396, 5.879, 13.545], [5.492, 8.744, 10.873], [3.056, 1.128, 7.402], [12.731, 7.136, 1.701], [13.409, 3.388, 2.436], [2.983, 6.082, 10.123], [8.114, 8.549, 13.093], [9.291, 1.287, 5.935], [9.138, 4.517, 13.314], [10.636, 13.275, 9.298], [2.9, 3.236, 4.391], [6.94, 8.147, 5.044], [0.165, 10.143, 1.71], [8.312, 6.67, 1.893], [13.54, 8.1, 12.049], [9.828, 5.079, 6.92], [10.047, 3.974, 3.192], [5.425, 11.306, 0.038], [12.818, 11.235, 12.288], [12.195, 5.716, 9.416], [9.581, 12.357, 13.098], [3.572, 10.556, 7.68], [9.994, 3.493, 9.306], [1.895, 12.196, 4.668], [3.531, 0.617, 1.666], [11.047, 9.207, 3.777], [4.491, 10.962, 3.549]], "Se": [[1.112, 10.065, 13.134], [0.674, 6.878, 9.961], [9.169, 7.566, 3.936], [11.549, 9.278, 1.413], [7.847, 10.742, 7.653], [8.84, 3.602, 5.245], [4.052, 12.878, 8.648], [8.013, 10.78, 0.445], [11.747, 12.59, 0.243], [8.216, 4.903, 8.638], [8.724, 0.951, 0.041], [9.142, 1.266, 8.43], [4.472, 2.949, 2.464], [1.066, 13.497, 6.599], [11.599, 0.928, 5.54], [6.371, 7.795, 1.013], [9.123, 11.905, 10.725], [6.778, 10.248, 3.809], [3.897, 7.242, 12.048], [5.525, 13.67, 0.463], [11.203, 2.062, 2.18], [3.942, 13.301, 3.93], [4.404, 2.469, 6.073], [2.337, 5.553, 4.589], [9.88, 6.866, 0.036], [12.105, 0.964, 10.508], [13.651, 6.194, 13.451], [11.355, 7.813, 8.639], [5.933, 6.04, 4.567], [2.995, 10.091, 5.318], [8.009, 4.287, 1.912], [11.623, 9.394, 11.397], [1.543, 9.992, 8.777], [7.765, 8.109, 10.856], [0.846, 2.073, 4.081], [3.841, 10.198, 1.438], [6.018, 2.262, 9.168], [4.018, 6.542, 7.987], [10.135, 11.456, 4.238], [0.903, 8.229, 3.018], [1.569, 2.485, 8.781], [11.9, 3.921, 7.749], [11.108, 4.438, 11.207], [11.684, 11.518, 7.997], [7.376, 0.212, 5.098], [0.123, 12.118, 3.064], [6.94, 4.794, 11.986], [4.689, 10.88, 11.494]]}}, "run_times": ["melt and quench on a learned NEP in LAMMPS, and an anneal on PET-MAD-S 1.6, 6 runs (98 to 102 atoms): 813 to 1,513 s each on 4 vCPUs (AMD EPYC, Intel Xeon).", "r²SCAN+rVV10 relaxation in VASP, 6 runs (98 to 102 atoms): 368 to 935 s each on 16 vCPUs (AMD EPYC, Intel Xeon).", "r²SCAN response to a field in VASP, 4 runs (98 to 102 atoms): 1,291 to 2,281 s each on 16 vCPUs (AMD EPYC, Intel Xeon).", "r²SCAN+rVV10 force constants in VASP, 4 runs (98 to 102 atoms): 375 to 735 s each on 16 vCPUs (AMD EPYC, Intel Xeon).", "r²SCAN+rVV10 elastic constants in VASP, 6 runs (98 to 102 atoms): 665 to 1,028 s each on 16 vCPUs (AMD EPYC, Intel Xeon).", "HSE06 levels in VASP, 4 runs (98 to 102 atoms): 132 to 226 s each on 16 vCPUs (AMD EPYC, Intel Xeon).", "r²SCAN optical spectrum in VASP, 4 runs (98 to 102 atoms): 337 to 435 s each on 16 vCPUs (AMD EPYC, Intel Xeon)."]}